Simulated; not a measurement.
{"formula": "Sc6RhAg", "space_group": "I4/mmm", "property": "plasma frequency and Fermi velocity", "method": {"name": "r²SCAN", "program": "The DFT code and BoltzTraP2 26.3.1", "known_error": "In our tests on 28 metals, its plasma frequencies missed the measured ones by 13% in the median and were mostly too high, most of all in the magnets Fe and FeSn, at 1.7 and 2.6 times the measured."}, "notes": ["BoltzTraP2 interpolated the bands from 164 irreducible k-points. The sums over the Fermi surface are at 300 K, without spin–orbit coupling. The plasma frequency is Drude's, unscreened. All electrons are taken to have one mean free path λ, which isn't calculated. Correlations that make electrons heavier are left out.", "These are the figures of the magnetic order that is given, and can change much with that order.", "The remaining notes are on the crystal's structure and ground state.", "r²SCAN can give a metal moments that are too large, or that the real one lacks, and can choose the wrong order."], "structure": {"cell": {"a": 4.727, "c": 15.54}, "sites": [["Sc", "4e", 0, 0, 0.2483], ["Sc", "8g", 0, 0.5, 0.1033], ["Rh", "2a", 0, 0, 0], ["Ag", "2b", 0, 0, 0.5]], "relaxed_in": "r²SCAN", "starting_structure": "a calculated one from the Alexandria database"}, "values": {"plasma_frequency_eV": 2.03, "rms_fermi_velocity_1e5_m_per_s": 2.32, "resistivity_times_mean_free_path_1e-16_ohm_m2": 31.3, "lowest_plasma_frequency_eV": 0.89, "highest_plasma_frequency_eV": 2.41, "resistivity_times_mean_free_path_along_best_axis_1e-16_ohm_m2": 23.1, "resistivity_times_mean_free_path_along_worst_axis_1e-16_ohm_m2": 106}, "ground_state": {"method": "r²SCAN", "program": "dft", "energy_above_hull_meV_per_atom": 82, "magnetic_order": "antiferromagnetic"}, "notes_on_the_results": {"notes": ["The plasma frequency is 2.41 eV in the ab plane and 0.89 along c, with a root mean square of 2.03. On their own k-mesh, these sums have 0.64 states per eV and atom at the Fermi level.", "The resistivity times λ is 23.1 × 10⁻¹⁶ Ω m² in the ab plane and 106 along c, with a harmonic mean of 31.3."]}, "run_times": {"this_property": ["r²SCAN single point with band energies, 5 runs (16 atoms, 256 k-points, spin-polarised): from 54 s (bands at 30 k-points) to 2.5 min (bands at 320 k-points) on 16 vCPUs (Intel Xeon), summing to 8.2 min.", "BoltzTraP2, band interpolation and Boltzmann transport, 3 runs (16 atoms, 24 bands): from 4 s (30 irreducible k-points) to 6 s (72 irreducible k-points) on 4 vCPUs (AMD EPYC), summing to 15 s.", "Together these used 2.2 vCPU-hours."]}}